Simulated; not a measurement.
{"formula": "Ni7Sn2GeAs2", "space_group": "I4/mmm", "property": "orbital make-up of the electronic states", "method": {"name": "r²SCAN, with Löwdin's projections of the states", "program": "our DFT code", "known_error": "In our tests on 61 crystals, our DFT code and VASP agreed within 0.05 eV on a centre and 1 point on a share nine times in ten, but another choice of orbitals often changes a share by 10 to 60% of itself, and typically moves a centre by 0.1 eV, or by 0.3 for an early metal's d and 0.7 for a metal's p."}, "notes": ["Our DFT code projects the states on free atoms' orbitals, made orthogonal by Löwdin's method, and our own script averages over energy, so counts and shares are approximate.", "A shell's centre is the mean energy of the middle 80% of its filled states, over all its element's atoms, and its marks are the means around their 10% and 90% points. Its count includes its share of the bonds, so a formally empty shell has one too.", "Energies are from the Fermi level, and states are counted down to −12 eV, or −17 for Sn 5s, Sn 5p, Ge 4s, Ge 4p, As 4s and As 4p. A shell may have gaps between its marks, so its centre is a mean and needn't be a level. Weight in a distant band can pull a mark far out, and the centre too.", "Densities of states are of both spins, and are converged to about 5%, except beside narrow peaks and in dips. Those at the Fermi level are averaged over about 0.1 eV, so beside a steep edge they take in its tail.", "The rest of the states lies in shells that aren't named, such as most elements' outer s, or in no orbital, as between the atoms. Most metals' empty p shells aren't projected on, so their neighbours' counts and shares take in part of that weight.", "These states are calculated without spin–orbit coupling, which would split Sn 5p."], "structure": {"cell": {"a": 3.547, "c": 28.792}, "sites": [["Ni", "2a", 0, 0, 0], ["Ni", "4e", 0, 0, 0.1922], ["Ni", "8g", 0, 0.5, 0.0615], ["Sn", "4e", 0, 0, 0.2873], ["Ge", "2b", 0, 0, 0.5], ["As", "4e", 0, 0, 0.1127]], "relaxed_in": "r²SCAN", "starting_structure": "a calculated one from the Alexandria database"}, "values": {"filled_shells": {"Ni 3d": {"electrons_per_atom": 8.9, "centre_eV": -2.15, "lower_mark_eV": -4.0, "upper_mark_eV": -1.0}, "Sn 5s": {"electrons_per_atom": 1.6, "centre_eV": -7.22, "lower_mark_eV": -10.1, "upper_mark_eV": -2.6}, "Sn 5p": {"electrons_per_atom": 2.6, "centre_eV": -3.36, "lower_mark_eV": null, "upper_mark_eV": -0.8}, "Ge 4s": {"electrons_per_atom": 1.5, "centre_eV": -10.05, "lower_mark_eV": -11.5, "upper_mark_eV": -3.8}, "Ge 4p": {"electrons_per_atom": 3.1, "centre_eV": -4.95, "lower_mark_eV": -7.0, "upper_mark_eV": -2.0}, "As 4s": {"electrons_per_atom": 1.7, "centre_eV": -11.56, "lower_mark_eV": -12.7, "upper_mark_eV": -6.1}, "As 4p": {"electrons_per_atom": 3.6, "centre_eV": -3.9, "lower_mark_eV": -6.0, "upper_mark_eV": -1.1}}, "states_at_the_fermi_level_per_eV_per_atom": 0.3, "mean_states_per_eV_per_atom_in_ranges_from_the_fermi_level": {"−1.5 to 0 eV": 1.13, "−0.3 to 0 eV": 0.31, "0 to 0.3 eV": 0.33, "0 to 1.5 eV": 0.47}, "shares_at_the_fermi_level_percent": {"Ni 3d": 55, "As 4p": 14, "Sn 5p": 14, "Sn 5s": 4, "Ge 4p": 4, "As 4s": 1, "Ge 4s": 1, "the rest": 7}, "states_at_the_fermi_level_per_eV_per_atom_of_its_element": {"Ni 3d": 0.28, "Sn 5s": 0.075, "Sn 5p": 0.25, "Ge 4s": 0.024, "Ge 4p": 0.15, "As 4s": 0.018, "As 4p": 0.25}}, "ground_state": {"method": "r²SCAN", "program": "our DFT code", "energy_above_hull_meV_per_atom": 70, "magnetic_order": "none"}, "notes_on_the_results": {"notes": ["Part of Sn 5p lies far down, among the s bands, which pull its lower mark down to −8.0 eV, so that isn't given as a value.", "Within 1.5 eV of the Fermi level the density of states, per eV and atom and averaged over about 0.1 eV, is highest (2.30) at −1.35 eV. It stays above half of that from −2.98 to −0.83 eV, which reaches beyond those 1.5 eV. Within 1.5 eV of the Fermi level it is lowest (0.30) at the Fermi level."]}, "run_times": {"this_property": ["Our DFT code, r²SCAN single point with density of states (12 atoms, 10×10×10 k-mesh, 19×19×19 k-mesh for the density of states): 85 s on 16 vCPUs (Intel Xeon)."]}}